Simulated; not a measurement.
{"fragment": "PFO", "formula": "POF", "face": "Rh(111)", "about": "Part of a network of reactions for the thermal atomic layer deposition of Rh on itself. The slab was cut from the crystal at rev-vdW-DF2's lattice (a = 3.811 Å), and is 6.6 Å thick, with its lowest 50% of atoms held. In rev-vdW-DF2's tests of this slab with Cl, CO and an adatom, a finer k-mesh than the energies' moved an energy of adsorption by up to 0.01 eV (0.6%), a wider cell (where the site was the same) by 0.04 eV (2.1%), and more held layers by 0.06 eV (3.0%), where the percentages are of those energies' mean size. The clean slab has no moment in rev-vdW-DF2, but r²SCAN+rVV10 has a magnetic state that is 3 meV an atom lower, which isn't used.", "method": "Plane-wave PAW DFT. rev-vdW-DF2 made the structures and vibrations, from starts that learned potentials proposed, and r²SCAN+rVV10, optB88-vdW and RPBE are single points on those structures. optB88-vdW is close kin to rev-vdW-DF2, so their agreement shows little, and RPBE has no dispersion, so it binds large fragments too weakly. A star marks what is adsorbed. Each fragment is alone in its cell on a clean face, where a film that grows is crowded and rough. Energies are electronic, with no zero-point energy unless they say so. The slab is Rh64, with its lowest 32 atoms held, in a cell of 1.01 nm² by 22.5 Å, with a dipole correction. Its k-mesh is 2×2 shifted for structures and 3×3 shifted for energies, which are extrapolated from a Gaussian smearing of 0.2 eV. Each energy had a search for lower electronic states. rev-vdW-DF2's also tested for a magnet, and the other methods have spin only where it found one. Free molecules and solids were relaxed in rev-vdW-DF2 too, in cells and meshes of their own, and each method has one cutoff for them and the slab. Atoms count as bonded within 1.22 times the sum of their covalent radii plus 0.1 Å, and hollows of different stacking aren't told apart. Wavenumbers are with the slab held still, so by the reduced mass the stretch of a bond to one of its atoms is too low, by up to about half where that atom is much the lighter.", "search": "The learned potential PET-MAD relaxed 112 starts, which were made by docking it at random sites. It then tried 64 changes to the lowest. Another learned potential relaxed 144 more starts. DFT relaxed 2 of the proposed structures.", "known_errors": ["Against 9 binding energies of H, O and small molecules on Ru, Rh and Ir, derived from measurements, the mean absolute error was 0.33 eV (29% of the mean size) in rev-vdW-DF2, 0.49 (43%) in r²SCAN+rVV10, 0.33 (29%) in optB88-vdW and 0.29 (25%) in RPBE. In rev-vdW-DF2, all of them were too strong. RPBE's error is mostly that of NH₃ and two alkanes, which it binds too weakly or not at all. In rev-vdW-DF2, 7 differences between them of over 0.2 eV (0.61 on average) were 25% off, and 100% had the right sign. So rev-vdW-DF2 missed our pass mark (0.2 eV and 25%, with differences under 50% off and 85% right in sign). Trends between faces are barely tested. No measured case had a halogen, a precursor or a large ligand, or was on Mo or a compound.", "A random 75 early fragments were searched again, about three times as hard and from another seed. In rev-vdW-DF2 that found a state over 0.1 eV lower (3% of a mean formation energy) in 6 of them, by at most 0.8 eV. The larger ones among them had had about 50 to 65 starts on PET-MAD, where later ones have 112."], "formation_energy_eV": {"reaction": "H2O(g) + PH3(g) + HF(g) → PFO* + 3 H2(g)", "rev-vdW-DF2": -2.5, "r²SCAN+rVV10": -2.82, "optB88-vdW": -2.54, "RPBE": -1.58, "range": "1.24 eV, 53% of their mean size (0.32 eV without RPBE)", "signs": "agree"}, "in_rev-vdW-DF2": {"bonded": "O to 1 Rh; P to 3 Rh", "bonds_to_the_slab_Å": {"O1–Rh(s)": [2.18], "P2–Rh(s)": [2.24, 2.24, 2.6]}, "own_bonds_Å": {"O1–P2": 1.55, "P2–F3": 1.59}, "bader_charge_e": -0.16, "bader_charges_e": {"O1": -1.26, "P2": 1.89, "F3": -0.79}, "work_function_eV": {"clean": 5.43, "with_it": 5.78}, "d_band_centre_of_the_bonded_atoms_when_clean_eV": -1.77, "largest_move_of_a_slab_atom_Å": 0.11, "wavenumbers_cm-1": "109 113 162 183 274 277 445 803 974", "poses_and_their_eV_above_it_on_the_structures_mesh": [["O to 1 Rh; P to 3 Rh", 0.0], ["O to 1 Rh", 2.21]], "structure_Å": "O1 0.00 0.00 2.19; P2 0.01 -1.49 1.77; F3 0.01 -2.32 3.12; Rh(s) 0.01 0.47 0.06; Rh(s) -1.39 -1.96 0.09; Rh(s) 1.41 -1.96 0.09"}, "run_times": ["a search for a fragment's poses with the learned potential PET-MAD (67 atoms): 473 s on 16 vCPUs (AMD EPYC).", "relaxations with a learned potential, and not DFT (67 atoms): 17 s on one shared H100.", "rev-vdW-DF2 relaxation of a slab, 3 runs (64 to 67 atoms): 27 to 154 s each on 16 vCPUs (AMD EPYC).", "rev-vdW-DF2 single point on a slab, with a search for lower electronic states, 3 runs (64 to 67 atoms): 21 to 351 s each on 16 vCPUs (AMD EPYC).", "r²SCAN+rVV10 single point on a slab, with a search for lower electronic states, 2 runs (64 to 67 atoms): 103 to 222 s each on 16 vCPUs (AMD EPYC).", "optB88-vdW single point on a slab, with a search for lower electronic states, 2 runs (64 to 67 atoms): 43 to 67 s each on 16 vCPUs (AMD EPYC).", "RPBE single point on a slab, with a search for lower electronic states, 2 runs (64 to 67 atoms): 26 to 61 s each on 16 vCPUs (AMD EPYC).", "rev-vdW-DF2 force constants of an adsorbate by finite differences in the DFT code (67 atoms): 312 s on 16 vCPUs (AMD EPYC)."]}